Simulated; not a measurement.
{"formula": "C48H26S2", "space_group": "C2", "property": "refractive index and optical absorption", "method": {"name": "r²SCAN+rVV10 by independent particles, moved to HSE06's gap, without excitons, local fields, phonons or spin–orbit coupling", "program": "dft", "known_error": "In our tests on three crystals of molecules or rare-gas atoms the refractive index was 6 to 9% too high, partly because their relaxed cells are denser than the measured ones."}, "notes": ["Local fields, which are strong in a molecule or a molecular ion, would lower the index most along its bonds, and can halve the birefringence.", "The onsets rest on HSE06's gap, which is too narrow in such crystals, and leave out excitons, which lower a real edge and so take back much of that error, or reverse it. In our two tests, that gap lay 0.3 and 0.4 eV above the measured edge of absorption.", "Coordinates of k are in the reciprocal axes of the conventional cell.", "The remaining notes are on the crystal's structure and ground state.", "In a crystal of molecules, the gap in r²SCAN+rVV10 was typically 35 to 45% narrower than by G₀W₀ in our tests."], "structure": {"cell": {"a": 12.089, "b": 12.427, "c": 11.379, "beta": 101.65}, "sites": [["C", "4c", 0.0017, 0, 0.2299], ["C", "4c", 0.0096, 0.3091, 0.3486], ["C", "4c", 0.0186, 0.9492, 0.3405], ["C", "4c", 0.039, 0.2528, 0.4571], ["C", "4c", 0.0396, 0.7108, 0.8586], ["C", "4c", 0.0573, 0.6002, 0.8633], ["C", "4c", 0.0852, 0.3131, 0.2676], ["C", "4c", 0.0969, 0.0447, 0.8375], ["C", "4c", 0.0961, 0.361, 0.6791], ["C", "4c", 0.1127, 0.7779, 0.9362], ["C", "4c", 0.1285, 0.9097, 0.3778], ["C", "4c", 0.145, 0.199, 0.4844], ["C", "4c", 0.1475, 0.5566, 0.9441], ["C", "4c", 0.1437, 0.5947, 0.463], ["C", "4c", 0.1789, 0.1393, 0.5913], ["C", "4c", 0.1739, 0.6518, 0.5681], ["C", "4c", 0.1816, 0.081, 0.901], ["C", "4c", 0.1877, 0.2629, 0.2943], ["C", "4c", 0.1914, 0.397, 0.6946], ["C", "4c", 0.197, 0.9293, 0.2957], ["C", "4c", 0.2034, 0.7354, 0.0169], ["C", "4c", 0.2206, 0.2047, 0.4027], ["C", "4c", 0.2184, 0.5884, 0.383], ["C", "4c", 0.2224, 0.624, 0.0213], ["H", "4c", 0.0009, 0.5474, 0.803], ["H", "4c", 0.0313, 0.7446, 0.2043], ["H", "4c", 0.0481, 0.9418, 0.6094], ["H", "4c", 0.0594, 0.3565, 0.1839], ["H", "4c", 0.0635, 0.5527, 0.4421], ["H", "4c", 0.0988, 0.8639, 0.9345], ["H", "4c", 0.1228, 0.135, 0.654], ["H", "4c", 0.1179, 0.6562, 0.6315], ["H", "4c", 0.1593, 0.8667, 0.4607], ["H", "4c", 0.1618, 0.4704, 0.9475], ["H", "4c", 0.1954, 0.5425, 0.3005], ["H", "4c", 0.2448, 0.266, 0.232], ["H", "4c", 0.2397, 0.2871, 0.9219], ["S", "4c", 0.1238, 0.9985, 0.1723]], "relaxed_in": "r²SCAN+rVV10", "starting_structure": "a measured one from the Crystallography Open Database"}, "values": {"refractive_index_at_long_wavelengths": 2.06, "electronic_permittivity": 4.26, "refractive_index_at_589_nm": 2.32, "refractive_index_at_589_nm_by_polarisation": {"at 13° from c": 1.92, "along b": 2.05, "at 25° from a": 2.88}, "birefringence_at_long_wavelengths": 0.596, "birefringence_at_589_nm": 0.963, "abbe_number": null, "onset_of_direct_absorption_at_1_per_μm_eV": 2.71, "onset_above_band_gap_eV": 0.01, "onset_of_direct_absorption_at_10_per_μm_eV": 2.76, "direct_absorption_at_589_nm_per_μm": 0, "efficiency_of_an_ideal_solar_cell_0.5_μm_thick_by_direct_absorption_percent": 8.4}, "ground_state": {"method": "r²SCAN+rVV10", "program": "dft", "energy_above_hull_meV_per_atom": 275, "magnetic_order": "none"}, "notes_on_the_results": {"notes": ["Every transition is moved up by 0.55 eV, which makes the least direct gap 2.71 eV, as in HSE06. That is also its band gap, to within 0.02 eV.", "The transition across r²SCAN+rVV10's least direct gap, at the zone-boundary point k = (0, 1, 0), is allowed: its Kane energy 2|p|²/m is 1.76 eV, as a mean over polarisations.", "Some polarisation reaches 1 per μm at 2.71 eV, and at 2.85 eV all of them do, a spread of 0.14 eV. The first polarisation lies at 27° from a and the last at 17° from c, 89° apart.", "Up to 10 eV, the mean ε₂, smoothed by 0.1 eV, has 6 peaks, of which the lowest in energy and the most prominent are 9.3 at 3.0 eV, 5.5 at 4.6 eV, 4.3 at 5.2 eV and 2.2 at 7.0 eV.", "The mean index rises by 0.4402 from 656 to 486 nm, for an Abbe number of 3.0, which doesn't count, since the crystal absorbs at or near those wavelengths.", "Sunlight (AM1.5G) offers 4.0 mA/cm² above the band gap of 2.70 eV, of which a film 500 nm thick on a mirror, with no reflection at its front, absorbs 3.8. With only the radiative loss of a perfect absorber with that gap, a film's efficiency would be 8.4%."]}, "run_times": {"this_property": ["HSE06 single point with band energies (76 atoms, 12 k-points, bands at 4 k-points): 34 s on 32 vCPUs (AMD EPYC).", "r²SCAN+rVV10 single point with independent-particle optics (76 atoms, 24 k-points, 12-point k-mesh for the optics, 309 bands, k·p interpolation between the k-points): 38 s on 16 vCPUs (AMD EPYC).", "r²SCAN+rVV10 single point with independent-particle optics (76 atoms, 24 k-points, 1 k-point for the optics, 101 empty bands): 32 s on 16 vCPUs (AMD EPYC).", "Together these used 37 vCPU-minutes."]}}